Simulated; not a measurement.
{"formula": "K2Al2Si3O10", "space_group": "Fdd2", "property": "band gap under pressure", "method": {"name": "r²SCAN, from cells of slightly less and more volume with the shape and atoms relaxed, at 0 K", "program": "dft", "known_error": "In our tests of r²SCAN on nine mostly stiff crystals without moments, the gap's dE/d ln V was on average 1.0 eV from the measured one and its dE/dP 7 meV per GPa, though a soft crystal's error per GPa can be many times that."}, "notes": ["The remaining notes are on the crystal's structure and ground state.", "The gap in r²SCAN is typically 20 to 30% too narrow, by our tests."], "caution": "Some of these results are doubtful; see the notes after them.", "values": {"gap_slope_with_pressure_meV_per_GPa": null, "gap_slope_with_log_volume_eV": null, "least_direct_gap_slope_with_log_volume_eV": null, "hydrostatic_bulk_modulus_GPa": null}, "structure": {"cell": {"a": 16.891, "b": 18.171, "c": 6.496}, "sites": [["K", "16b", 0.0504, 0.1836, 0], ["Al", "16b", 0.035, 0.0977, 0.4847], ["Si", "8a", 0, 0, 0.8671], ["Si", "16b", 0.1063, 0.4716, 0.7427], ["O", "16b", 0.0422, 0.0637, 0.7353], ["O", "16b", 0.0524, 0.1936, 0.476], ["O", "16b", 0.0613, 0.4193, 0.9046], ["O", "16b", 0.0671, 0.4613, 0.5121], ["O", "16b", 0.1015, 0.057, 0.3095]], "relaxed_in": "r²SCAN", "starting_structure": "a calculated one from the Materials Project"}, "ground_state": {"method": "r²SCAN", "program": "dft", "energy_above_hull_meV_per_atom": 23, "band_gap_eV": 5.47, "magnetic_order": "none"}, "notes_on_the_results": {"notes": ["Under pressure the structure rearranges, with atoms moving by up to 0.18 Å, so the numbers that follow may be far off, and don't count as results. With 2% less and more volume (steps of 0.02 in ln V), and the shape and atoms relaxed, the pressure changes by +0.75 and −0.35 GPa, which is a bulk modulus of 27.4 GPa. Each 1% of volume changes a by 0.27%, b by 0.37% and c by 0.36%. The r²SCAN gap changes by +131 meV when squeezed and by −141 meV when stretched, so dE/d ln V is −6.79 eV and dE/dP is 248.0 meV per GPa. The gap stays direct, so the least direct gap has nearly the same slope.", "A small strain leads to a lower energy, so the structure may be unstable, and these results are for it with its symmetry kept."]}, "run_times": {"this_property": ["r²SCAN relaxation in a fixed cell, 8 runs (34 atoms, 81 k-points): from 19 s (1 step) to 55 s (7 steps) on 16 vCPUs (AMD EPYC), summing to 5.5 min.", "r²SCAN single point with band energies, 3 runs (34 atoms, 24 k-points, bands at 36 k-points): 18 to 19 s each on 16 vCPUs (AMD EPYC), summing to 55 s.", "Together these used 1.7 vCPU-hours."]}}